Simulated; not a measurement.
{"formula": "V2Te2O9", "space_group": "Fdd2", "property": "orbital make-up of the electronic states", "method": {"name": "r²SCAN, with Löwdin's projections of the states", "program": "our DFT code", "known_error": "In our tests on 61 crystals, our DFT code and VASP agreed within 0.05 eV on a centre and 1 point on a share nine times in ten, but another choice of orbitals often changes a share by 10 to 60% of itself, and typically moves a centre by 0.1 eV, or by 0.3 for an early metal's d and 0.7 for a metal's p."}, "notes": ["Our DFT code projects the states on free atoms' orbitals, made orthogonal by Löwdin's method, and our own script averages over energy, so counts and shares are approximate.", "A shell's centre is the mean energy of the middle 80% of its filled states, over all its element's atoms, and its marks are the means around their 10% and 90% points. Its count includes its share of the bonds, so a formally empty shell has one too.", "What a shell has below the lowest energy that is counted, as in the 2s bands of N, O and F, is left out, so its count can be short.", "Energies are from the valence-band top, and states are counted down to −12 eV, or −17 for Te 5s. A shell may have gaps between its marks, so its centre is a mean and needn't be a level. Weight in a distant band can pull a mark far out, and the centre too.", "The shares of the highest filled and the lowest empty state are means over any states that are degenerate with them. Those within 0.3 eV can differ, since a flatter band nearby can outweigh that state.", "The rest of the states lies in shells that aren't named, such as most elements' outer s, or in no orbital, as between the atoms. Most metals' empty p shells aren't projected on, so their neighbours' counts and shares take in part of that weight.", "These states are calculated without spin–orbit coupling, which would split Te 5p.", "The remaining notes are on the crystal's structure and ground state.", "In our tests on thirteen oxides of pentavalent V, the gap in r²SCAN was from 13% narrower than the measured one to 30% wider, and more often wider."], "structure": {"cell": {"a": 6.82, "b": 28.246, "c": 7.191}, "sites": [["V", "16b", 0.0518, 0.1594, 0], ["Te", "16b", 0.0668, 0.2024, 0.4535], ["O", "8a", 0, 0, 0.1203], ["O", "16b", 0.0036, 0.0961, 0.2053], ["O", "16b", 0.0221, 0.3055, 0.7089], ["O", "16b", 0.035, 0.108, 0.8248], ["O", "16b", 0.1053, 0.2022, 0.8634]], "relaxed_in": "r²SCAN", "starting_structure": "a measured one from the Crystallography Open Database"}, "values": {"filled_shells": {"V 3d": {"electrons_per_atom": 2.9, "centre_eV": -3.3, "lower_mark_eV": -5.0, "upper_mark_eV": -1.3}, "Te 5s": {"electrons_per_atom": 1.4, "centre_eV": -7.71, "lower_mark_eV": -10.5, "upper_mark_eV": -0.9}, "Te 5p": {"electrons_per_atom": 1.8, "centre_eV": -4.12, "lower_mark_eV": -6.0, "upper_mark_eV": -1.1}, "O 2p": {"electrons_per_atom": 4.8, "centre_eV": -2.47, "lower_mark_eV": -5.2, "upper_mark_eV": -0.7}}, "shares_within_0.3_eV_of_the_valence_band_top_percent": {"O 2p": 80, "Te 5s": 8, "Te 5p": 7, "V 3d": 3, "the rest": 3}, "shares_within_0.3_eV_of_the_conduction_band_bottom_percent": {"V 3d": 74, "O 2p": 19, "Te 5p": 4, "the rest": 3}, "shares_of_the_highest_filled_state_percent": {"O 2p": 76, "Te 5p": 10, "Te 5s": 9, "V 3d": 2, "the rest": 2}, "shares_of_the_lowest_empty_state_percent": {"V 3d": 77, "O 2p": 17, "Te 5p": 4, "the rest": 2}}, "ground_state": {"method": "r²SCAN", "program": "our DFT code", "energy_above_hull_meV_per_atom": 0, "magnetic_order": "none"}, "run_times": {"this_property": ["Our DFT code, r²SCAN single point with density of states (26 atoms, 5×5×5 k-mesh, 12×12×12 k-mesh for the density of states): 2.9 min on 16 vCPUs (AMD EPYC)."]}}